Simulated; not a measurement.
{"formula": "Ge3Ir2S3", "space_group": "R-3", "property": "point defect", "of": {"defect": "interstitial H"}, "method": {"name": "HSE06 supercell at one k-point, with the atoms held where r²SCAN left them after a search in PBEsol, and corrected for its size", "program": "VASP 6.6.1, with our DFT code for the band gap and the permittivities, our DFT code for the step to the valence-band top, and pydefect 0.10.1 for the correction", "known_error": "Hydrogen's levels were 0.09 eV from measured ones on average in eight semiconductors. Any check of this hybrid's levels against measurement, here or in the notes, used r²SCAN's step from the supercell's highest filled level to the valence-band top. None was repeated with the hybrid's own step, which is used here. That step is calculated in our DFT code, and is taken to be the same in VASP."}, "notes": ["Charges from +1 to −1 were calculated, in a supercell of 64 atoms whose images lie 11.8 Å apart. There, at one mean-value k-point, away from Γ, VASP relaxed 15 defect structures with PBEsol, and then, with r²SCAN, the best at each charge that the defect held. A relaxation stops, often at its first step in the second functional, once it is predicted to gain under 4 meV more in the first or 8 meV in the second, and that gain is counted. One that runs out of steps may have up to 50 meV left. The size correction (after Kumagai and Oba) uses a static permittivity of 16.6 to 17.0 by axis.", "Only its likeliest places were calculated, so a lower one may have been missed. Only the nearest neighbours are listed, so longer bonds may be left out.", "The remaining notes are on the crystal's structure and ground state.", "The gap in r²SCAN is typically 20 to 30% too narrow, by our tests."], "values": {"host_band_gap_eV": 1.59, "stable_charges": [1, -1], "transition_levels": [{"charges": "+1/-1", "above_valence_band_eV": 0.28, "below_conduction_band_eV": 1.31}]}, "structure": {"cell": {"a": 11.768, "c": 14.482}, "sites": [["Ge", "18f", 0.0168, 0.1781, 0.3399], ["Ge", "18f", 0.0588, 0.6, 0.6027], ["Ir", "6c", 0, 0, 0.2482], ["Ir", "18f", 0.0004, 0.4987, 0.7528], ["S", "18f", 0.0251, 0.1881, 0.8348], ["S", "18f", 0.0508, 0.596, 0.0958]], "relaxed_in": "r²SCAN", "starting_structure": "a calculated one from the Open Quantum Materials Database"}, "ground_state": {"method": "r²SCAN", "program": "our DFT code", "energy_above_hull_meV_per_atom": 0, "magnetic_order": "none"}, "notes_on_the_results": {"notes": ["VASP then ran HSE06 on three of the defect's structures and on the perfect cell, with the atoms held. Those are the states that were stable in r²SCAN or might become so, and the hybrid hasn't tested any other charge. The valence-band top is the perfect cell's highest level, moved by HSE06's own step from its k-point to the true top, and the gap of 1.6 eV is HSE06's by our DFT code. These values leave out spin–orbit coupling, which hardly changes the ground state's gap. The step from the perfect cell's highest filled level to the valence-band top is 0.73 eV, by two HSE06 runs in our DFT code on r²SCAN's structures: the perfect supercell at its one k-point, and the crystal's own cell on a k-mesh. Having only one k-point shifts that level, usually downwards through the exact exchange, and counting the step from it cancels that error.", "As the Fermi level rises through the gap, the defect's charge goes from +1 to −1. (+1/−1) lies 0.28 eV above the valence-band top and 1.31 eV below the conduction-band bottom. It takes more than one electron at once (negative U), and there the charge 0 lies 0.27 eV higher by a hydrogen-like estimate.", "Counting from the valence-band top, the study from r²SCAN's energies, in the same gap, has (+1/−1) at 0.24 eV.", "At a charge of +1, it has 1 Ir at 1.59 Å. At a charge of −1, it has 1 Ge at 1.62 Å, and one Ge atom has moved 0.8 Å towards it."]}, "run_times": {"this_property": ["Our DFT code, HSE06 single point with band energies (32 atoms, 32 k-points, bands at 1 k-point): 3.4 min on 32 vCPUs (AMD EPYC).", "Our DFT code, r²SCAN single point with band energies (32 atoms, 32 k-points, bands at 4 k-points): 11 s on 16 vCPUs (AMD EPYC).", "Our DFT code, r²SCAN DFPT Γ-point phonons, permittivity and Born charges with their ground state (32 atoms, 54 k-points, further k-points of its own for the field's response): 12 s on one H100 GPU.", "pydefect, finite-size charge corrections, 17 runs: 2 to 3 s each on 4 vCPUs (AMD EPYC), summing to 41 s.", "Our DFT code, HSE06 single point of the perfect supercell for the step to the valence-band top (64 atoms, 1 k-point): 36 s on 16 vCPUs (Intel Xeon).", "Our DFT code, HSE06 single point with band edges for the step to the valence-band top (32 atoms, 27 k-points): 57 s on 16 vCPUs (Intel Xeon).", "Its runs, timed or not, include those on the perfect crystal, and the semilocal search for the defect's structures."]}}